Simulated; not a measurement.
{"formula": "Rb8PaO6", "space_group": "R-3", "property": "plasma frequency and Fermi velocity", "method": {"name": "r²SCAN+rVV10", "program": "The DFT code and BoltzTraP2 26.3.1", "known_error": "In our tests on 28 metals, its plasma frequencies missed the measured ones by 13% in the median and were mostly too high, most of all in the magnets Fe and FeSn, at 1.7 and 2.6 times the measured."}, "notes": ["BoltzTraP2 interpolated the bands from 232 irreducible k-points. The sums over the Fermi surface are at 300 K, without spin–orbit coupling. The plasma frequency is Drude's, unscreened. All electrons are taken to have one mean free path λ, which isn't calculated. Correlations that make electrons heavier are left out.", "In reality an actinide's 5f bands are much changed by spin–orbit coupling and by correlation, which are left out, so these figures are only a rough guide wherever those bands reach the Fermi level.", "The remaining notes are on the crystal's structure and ground state.", "Few compounds of Pa have been made, so a missing competing phase is likelier than usual."], "caution": "Some of these results are doubtful; see the notes after them.", "values": {"plasma_frequency_eV": 1.37, "rms_fermi_velocity_1e5_m_per_s": 4.2, "resistivity_times_mean_free_path_1e-16_ohm_m2": 109, "lowest_plasma_frequency_eV": 0.05, "highest_plasma_frequency_eV": 1.68, "resistivity_times_mean_free_path_along_best_axis_1e-16_ohm_m2": 72.6, "resistivity_times_mean_free_path_along_worst_axis_1e-16_ohm_m2": null}, "structure": {"cell": {"a": 6.849, "c": 33.173}, "sites": [["Rb", "6c", 0, 0, 0.3333], ["Rb", "18f", 0, 0.3582, 0.0839], ["Pa", "3a", 0, 0, 0], ["O", "18f", 0, 0.7387, 0.04]], "relaxed_in": "r²SCAN+rVV10", "starting_structure": "a calculated one from the Alexandria database"}, "ground_state": {"method": "r²SCAN+rVV10", "program": "dft", "energy_above_hull_meV_per_atom": 0, "magnetic_order": "none"}, "notes_on_the_results": {"notes": ["The plasma frequency is 1.68 eV in the ab plane and 0.05 along c, with a root mean square of 1.37. On their own k-mesh, these sums have 0.12 states per eV and atom at the Fermi level.", "The resistivity times λ is 72.6 × 10⁻¹⁶ Ω m² in the ab plane and 75000 along c, with a harmonic mean of 109. A product of over 999 isn't given as a value, since it is only rough, and the k-mesh's noise can make it far too low.", "A plasma frequency under 0.2 eV may be mostly the k-mesh's noise.", "The remaining notes are on the crystal's structure and ground state.", "r²SCAN puts the filled 5f levels of protactinium too high and the empty ones too low, which can close a gap. Such salts are usually insulators, so the real crystal may well have a gap."]}, "run_times": {"this_property": ["r²SCAN+rVV10 single point with band energies, 5 runs (15 atoms, 108 k-points): from 7 s (bands at 35 k-points) to 29 s (bands at 232 k-points) on 16 vCPUs, summing to 1.7 min.", "BoltzTraP2, band interpolation and Boltzmann transport, 3 runs (15 atoms): from 2 s (1 band, 35 irreducible k-points) to 2 s (2 bands, 232 irreducible k-points) on 4 vCPUs (Intel Xeon), summing to 6 s.", "Together these used 28 vCPU-minutes."]}}